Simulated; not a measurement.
{"formula": "Rb2MgU2Se6", "space_group": "C2/m", "property": "electric field gradients and quadrupole couplings", "method": {"name": "r²SCAN+rVV10", "program": "dft", "known_error": "In our tests on 74 crystals, none a known magnet or with a U, 83 quadrupole couplings lay typically 10% from the measured ones, but small ones can be far off, and in four salts with nearly degenerate d orbitals Fe's Mössbauer splittings were mostly 1.6 to 3 times too large."}, "notes": ["The gradients are for atoms at rest. Vzz is the tensor's principal value of largest size. A coupling is the size of eQVzz/h, for the isotope's tabulated quadrupole moment Q (Stone, IAEA, INDC(NDS)-0833, 2021). A site's number counts its element's sites in the structure's order.", "Spin–orbit coupling is left out, which can move the gradients at and beside U. In our tests it moved some heavy elements' by next to nothing, and Bi's in Bi₂Se₃ by over half.", "The gradients are those of the magnetic state, whose order, uneven filling of the orbitals or slight distortion can give a site a gradient or an asymmetry that the structure's symmetry forbids. Where it makes a site's atoms differ, the largest is given. An NQR line leaves out the hyperfine field of that order, which would split it.", "The remaining notes are on the crystal's structure and ground state.", "A partly filled 5f shell has several states in r²SCAN, and a calculation can end in one that is up to 0.1 eV per atom above the lowest, with another gap and another ranking of the magnetic orders.", "The ground state's moments on uranium are the spins alone, without the orbital moments that spin–orbit coupling brings. The real moments on uranium, and their order, may be quite different, or they may vanish.", "r²SCAN puts the filled 5f levels of uranium too high and the empty ones too low, which can close a gap, and then makes its magnetic order unreliable.", "The ground state's two gaps alone don't show whether spin–orbit coupling has inverted the bands.", "r²SCAN+rVV10 can give a metal moments that are too large, or that the real one lacks, and can choose the wrong order."], "caution": "Some of these results are doubtful; see the notes after them.", "values": {"sites": {"Rb": {"Vzz_1e21_V_per_m2": -5.08, "asymmetry": 0.06, "isotope": "87Rb", "quadrupole_coupling_size_MHz": 16.4, "highest_NQR_line_MHz": 8.2}, "Mg": {"Vzz_1e21_V_per_m2": -0.24, "asymmetry": 0.29, "Vzz_axis": "towards a neighbouring Se", "isotope": "25Mg", "quadrupole_coupling_size_MHz": 1.14, "highest_NQR_line_MHz": 0.336}, "U": {"Vzz_1e21_V_per_m2": null}, "Se1": {"Vzz_1e21_V_per_m2": 3.61, "asymmetry": 0.12}, "Se2": {"Vzz_1e21_V_per_m2": 3.69, "asymmetry": 0.36}}}, "structure": {"cell": {"a": 7.113, "b": 12.3, "c": 8.396, "beta": 106.25}, "sites": [["Rb", "4g", 0, 0.165, 0], ["Mg", "2c", 0, 0, 0.5], ["U", "4h", 0, 0.3336, 0.5], ["Se", "4i", 0.267, 0, 0.3101], ["Se", "8j", 0.2299, 0.1663, 0.6926]], "relaxed_in": "r²SCAN+rVV10", "starting_structure": "a calculated one from the Alexandria database"}, "ground_state": {"method": "r²SCAN+rVV10", "program": "dft", "energy_above_hull_meV_per_atom": 18, "magnetic_order": "ferromagnetic", "kind_of_order_is_decided_in_this_method": false}, "notes_on_the_results": {"notes": ["In 10²¹ V/m², Vzz comes out as +6.83 (asymmetry 0.15) at U. That isn't given as a value, since the f shell may be partly filled, and this calculation can't be relied on for which of its orbitals are filled.", "At Rb, Se1 and Se2, a coarser mesh of k-points may change the gradient by up to a quarter, or by 0.04 × 10²¹ V/m² where it is small.", "The remaining notes are on the crystal's structure and ground state.", "The magnetic order is undecided, since the lowest states are too close to rank with confidence."]}, "run_times": {"this_property": ["r²SCAN+rVV10 single point with electric field gradients, 2 runs (11 atoms, spin-polarised): 57 s (240 k-points) and 79 s (567 k-points) on 16 vCPUs (AMD EPYC)."]}}